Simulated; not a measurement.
{"fragment": "C", "formula": "C", "covered_by": "N*, 4 in the cell, or 3.9 a nm²", "face": "Ir(111)", "about": "Part of a network of reactions for the thermal atomic layer deposition of Ir on itself. The slab was cut from the crystal at rev-vdW-DF2's lattice (a = 3.859 Å), and is 11.1 Å thick, with its lowest 67% of atoms held. In rev-vdW-DF2's tests of this slab with Cl, CO and an adatom, a finer k-mesh than the energies' moved an energy of adsorption by up to 0.02 eV (1.0%), a wider cell (where the site was the same) by 0.05 eV (2.3%), and more held layers by 0.06 eV (2.9%), where the percentages are of those energies' mean size.", "method": "Plane-wave PAW DFT in our DFT code. rev-vdW-DF2 made the structures and vibrations, from starts that learned potentials proposed, and r²SCAN+rVV10, optB88-vdW and RPBE are single points on those structures. optB88-vdW is close kin to rev-vdW-DF2, so their agreement shows little. RPBE has no dispersion, so it binds large fragments too weakly, to the slab and to each other. A star marks what is adsorbed. Energies are electronic, with no zero-point energy unless they say so. PET-MAD ran with D3 dispersion. The slab is Ir96, with its lowest 64 atoms held, in a cell of 1.03 nm² by 25 Å, with a dipole correction. Its k-mesh is 2×2 shifted for structures and 3×3 shifted for energies, which are extrapolated from a Gaussian smearing of 0.2 eV. Each energy had a search for lower electronic states. rev-vdW-DF2's also tested for a magnet, and the other methods have spin only where it found one. In a bond or a structure the slab's atoms are marked (s) and the layer's (l), and z is from the slab's highest atom under the layer alone. Atoms count as bonded within 1.22 times the sum of their covalent radii plus 0.1 Å, and hollows of different stacking aren't told apart. Wavenumbers are with the slab held still, so by the reduced mass the stretch of a bond to one of its atoms is too low, by up to about half where that atom is much the lighter. The layer is held still too, so the stretch of a heavy atom's bond to one of its light atoms can be several times too low. The layer's copies are spectators, and whatever the equation names is added to them. Every structure has that same count, which stay whole on the slab but are arranged anew, and its energy is taken against the layer alone, as its own search arranged it, which needn't be the lowest way. What is added can squeeze the spectators into the rest of a small cell, which can cost more than on a wide face at this coverage. Only a metal atom that is added, bare or in a complex, may bond to spectators, and not if one of its ligands is their like. Any other bond to one counts as another species, and so as another step. Whether such a layer would form, or last at a process's temperature, isn't tested here.", "the_layer_alone_in_rev-vdW-DF2": {"copies_by_their_bonds": {"N to 3 Ir": 4}}, "known_errors": ["Against 9 binding energies of H, O and small molecules on Ru, Rh and Ir, derived from measurements, the mean absolute error was 0.33 eV (29% of the mean size) in rev-vdW-DF2, 0.49 (43%) in r²SCAN+rVV10, 0.33 (29%) in optB88-vdW and 0.29 (25%) in RPBE. In rev-vdW-DF2, all of them were too strong. RPBE's error is mostly that of NH₃ and two alkanes, which it binds too weakly or not at all. In rev-vdW-DF2, 7 differences between them of over 0.2 eV (0.61 on average) were 25% off, and 100% had the right sign. So rev-vdW-DF2 missed our pass mark (0.2 eV and 25%, with differences under 50% off and 85% right in sign). Trends between faces are barely tested. No measured case had a halogen, a precursor or a large ligand, or was on Mo or a compound.", "That check is of clean faces. Among spectators only two values were checked, water's binding among O on Ru and CO's barrier to burning among O on Rh (with 0.44 of a layer, against the measured 0.5), and the mean absolute error was 0.18 eV (20% of the mean size) in rev-vdW-DF2, 0.33 (37%) in r²SCAN+rVV10, 0.18 (21%) in optB88-vdW and 0.27 (30%) in RPBE. These are too few for a pass.", "A lower arrangement may exist. A fragment that is no step's reactant has seldom had such a start.", "Of 161 random states and tops on covered faces, a search twice as long from another seed found one lower by over 0.1 eV for 29 (18%), by 1.12 eV at most, and only a higher one for 25. It found one for 1 of the 2 that had none.", "In 14 random cases with no spin in the narrower cells, VASP's r²SCAN+rVV10 gave the saddles' heights over their two ends within 0.008 eV of this program's on average (1.0% of their mean size), and 0.04 eV at worst."], "search": "The learned potential PET-MAD relaxed 72 starts, and then 32 changes to the lowest. Some were set aside, as it bonded to a spectator (8 starts). Another learned potential relaxed the lowest again. DFT relaxed 3 of the proposed structures.", "reaction": "CH4(g) → C* + 2 H2(g)", "its_energy_eV": {"covered": {"rev-vdW-DF2": 2.02, "r²SCAN+rVV10": 2.1, "optB88-vdW": 2.07, "RPBE": 2.33, "range": "0.31 eV, 15% of their mean size (0.08 eV without RPBE)", "signs": "agree"}, "clean": {"rev-vdW-DF2": 1.38, "r²SCAN+rVV10": 1.4, "optB88-vdW": 1.46, "RPBE": 1.74}}, "rise_from_the_clean_face_eV": {"rev-vdW-DF2": 0.64, "r²SCAN+rVV10": 0.7, "optB88-vdW": 0.61, "RPBE": 0.59, "range": "0.11 eV, 17% of their mean size (0.09 eV without RPBE)", "signs": "agree"}, "in_rev-vdW-DF2": {"bonded": "C to 3 Ir", "bonded_on_the_clean_face": "C to 3 Ir", "bonds_to_the_slab_Å": {"C1–Ir(s)": [1.94, 1.94, 1.95]}, "bader_charge_e": -0.44, "work_function_eV": {"the_layer_alone": 5.93, "with_it": 6.05}, "wavenumbers_cm-1": "497 511 608", "to_the_nearest_spectators_Å": ["C1–N(l) 4.17", "C1–N(l) 4.77", "C1–N(l) 5.36"], "structure_Å": "C1 0.00 0.00 1.04; Ir(s) -1.38 -0.82 -0.04; Ir(s) 1.43 -0.81 -0.01; Ir(s) -0.03 1.62 -0.02; N(l) 2.74 3.14 1.21; N(l) -4.08 -2.47 1.14; N(l) 5.36 0.07 1.15"}, "run_times": ["a search for a fragment's layers with the learned potential PET-MAD (116 atoms): 1,474 s on 16 vCPUs (AMD EPYC).", "anneals by molecular dynamics, and relaxations with a learned potential, and not DFT (100 atoms): 90 s on one shared H100.", "relaxations with a learned potential, and not DFT, 2 runs (100 to 101 atoms): 1 s each on one shared H100.", "rev-vdW-DF2 relaxation of a slab in our DFT code, 7 runs (100 to 101 atoms): 60 to 94 s each on 16 vCPUs (AMD EPYC).", "rev-vdW-DF2 single point on a slab in our DFT code, with a search for lower electronic states, 4 runs (100 to 101 atoms): 44 to 838 s each on 16 vCPUs (AMD EPYC, Intel Xeon).", "a search for a fragment's poses with the learned potential PET-MAD (97 atoms): 49 s on 16 vCPUs (AMD EPYC).", "a search for a fragment's poses among spectators with the learned potential PET-MAD (101 atoms): 179 s on 16 vCPUs (AMD EPYC).", "r²SCAN+rVV10 single point on a slab in our DFT code, with a search for lower electronic states, 2 runs (100 to 101 atoms): 264 to 316 s each on 16 vCPUs (AMD EPYC).", "optB88-vdW single point on a slab in our DFT code, with a search for lower electronic states, 2 runs (100 to 101 atoms): 75 to 76 s each on 16 vCPUs (AMD EPYC).", "RPBE single point on a slab in our DFT code, with a search for lower electronic states, 2 runs (100 to 101 atoms): 67 to 89 s each on 16 vCPUs (AMD EPYC).", "rev-vdW-DF2 force constants of an adsorbate by finite differences in our DFT code (101 atoms): 135 s on 16 vCPUs (AMD EPYC)."]}